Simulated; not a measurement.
{"formula": "Sr3Pd3Ga8", "space_group": "Immm", "property": "orbital make-up of the electronic states", "method": {"name": "r²SCAN, with Löwdin's projections of the states", "program": "our DFT code", "known_error": "In our tests on 61 crystals, our DFT code and VASP agreed within 0.05 eV on a centre and 1 point on a share nine times in ten, but another choice of orbitals often changes a share by 10 to 60% of itself, and typically moves a centre by 0.1 eV, or by 0.3 for an early metal's d and 0.7 for a metal's p."}, "notes": ["Our DFT code projects the states on free atoms' orbitals, made orthogonal by Löwdin's method, and our own script averages over energy, so counts and shares are approximate.", "A shell's centre is the mean energy of the middle 80% of its filled states, over all its element's atoms, and its marks are the means around their 10% and 90% points. Its count includes its share of the bonds, so a formally empty shell has one too.", "Energies are from the Fermi level, and states are counted down to −12 eV, or −17 for Ga 4s and Ga 4p. A shell may have gaps between its marks, so its centre is a mean and needn't be a level. Weight in a distant band can pull a mark far out, and the centre too.", "Densities of states are of both spins, and are converged to about 5%, except beside narrow peaks and in dips. Those at the Fermi level are averaged over about 0.1 eV, so beside a steep edge they take in its tail.", "The rest of the states lies in shells that aren't named, such as most elements' outer s, or in no orbital, as between the atoms. Most metals' empty p shells aren't projected on, so their neighbours' counts and shares take in part of that weight.", "The empty d shell of Sr is projected on for the shares, and not for the counts.", "The d shell of Sr is wide enough to take in part of the neighbours' states, so its weight at the Fermi level can be too high."], "values": {"filled_shells": {"Pd 4d": {"electrons_per_atom": 9.4, "centre_eV": -3.17, "lower_mark_eV": -4.6, "upper_mark_eV": -1.9}, "Ga 4s": {"electrons_per_atom": 1.2, "centre_eV": -6.36, "lower_mark_eV": -9.0, "upper_mark_eV": -2.0}, "Ga 4p": {"electrons_per_atom": 2.3, "centre_eV": -2.81, "lower_mark_eV": -7.1, "upper_mark_eV": -0.5}}, "states_at_the_fermi_level_per_eV_per_atom": 0.26, "mean_states_per_eV_per_atom_in_ranges_from_the_fermi_level": {"−1.5 to 0 eV": 0.46, "−0.3 to 0 eV": 0.29, "0 to 0.3 eV": 0.26, "0 to 1.5 eV": 0.3}, "shares_at_the_fermi_level_percent": {"Ga 4p": 59, "Sr 4d": 19, "Pd 4d": 11, "Ga 4s": 6, "the rest": 5}, "states_at_the_fermi_level_per_eV_per_atom_of_its_element": {"Sr 4d": 0.23, "Pd 4d": 0.14, "Ga 4s": 0.025, "Ga 4p": 0.27}}, "structure": {"cell": {"a": 4.349, "b": 10.251, "c": 12.667}, "sites": [["Sr", "2a", 0, 0, 0], ["Sr", "4i", 0, 0, 0.3216], ["Pd", "2d", 0.5, 0, 0.5], ["Pd", "4h", 0, 0.2352, 0.5], ["Ga", "8l", 0, 0.2828, 0.1191], ["Ga", "8l", 0, 0.3551, 0.3231]], "relaxed_in": "r²SCAN", "starting_structure": "a calculated one from the Alexandria database"}, "ground_state": {"method": "r²SCAN", "program": "our DFT code", "energy_above_hull_meV_per_atom": 55, "magnetic_order": "none"}, "notes_on_the_results": {"notes": ["Within 1.5 eV of the Fermi level the density of states, per eV and atom and averaged over about 0.1 eV, is highest (0.60) at −0.70 eV. Within 1.5 eV of the Fermi level it is lowest (0.25) at +0.05 eV."]}, "run_times": {"this_property": ["Our DFT code, r²SCAN single point with density of states, 2 runs (14 atoms, 9×9×9 k-mesh, 16×16×16 k-mesh for the density of states): 2.5 to 2.6 min each on 16 vCPUs (Intel Xeon).", "Of these, the runs added for the analysis of the shells (methods run: r²SCAN) used 42 vCPU-minutes.", "Of these, the runs added for the analysis of the Fermi level (methods run: r²SCAN) used 41 vCPU-minutes.", "A calculation may also rest on runs that weren't added for it."]}}